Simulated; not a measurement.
{"formula": "K3Sr2RuO6", "space_group": "C2/m", "property": "magnetic ground state among collinear orders", "method": {"name": "r²SCAN", "program": "dft", "known_error": "On insulators without a U in our tests, it told rightly whether a magnet has a net moment or is an antiferromagnet in 124 of 135, missed measured ordered moments by 0.4 μB on average, and gave an order to 9 of 22 that really have none. Its competing phases and elements may have used any of our builds. Put on one zero, their energies agreed within 0.13 meV per atom in nine of ten, but about one magnetic run in fifty ended in another state."}, "notes": ["The moments are spins alone, and a site's is that within a sphere whose radius is about 0.4 of its atom's shortest bond. That holds only a third to three quarters of a 4d or 5d ion's spin.", "A label such as O1 counts that element's sites, in the structure's order."], "caution": "Some of these results are doubtful; see the notes after them.", "structure": {"cell": {"a": 6.044, "b": 10.469, "c": 6.413, "beta": 108.45}, "sites": [["K", "2a", 0, 0, 0], ["K", "4g", 0, 0.3376, 0], ["Sr", "4h", 0, 0.167, 0.5], ["Ru", "2d", 0, 0.5, 0.5], ["O", "4i", 0.2881, 0, 0.6866], ["O", "8j", 0.2001, 0.3629, 0.6887]], "relaxed_in": "r²SCAN", "starting_structure": "a calculated one from the Alexandria database"}, "values": {"magnetic_order": "antiferromagnetic", "kind_of_order_is_decided_in_this_method": true, "net_moment_μB_per_formula_unit": 0.0, "site_moments_μB": {"Ru": [1.67, -1.67], "O1": [0.12, -0.12], "O2": [0.12, -0.12]}, "list_of_orders": [{"order": "the ground state's order (spins opposed in 2/3 of the Ru–Ru pairs at 6.04 Å, all at 6.41 Å and all at 7.29 Å)", "energy_meV_per_magnetic_atom": -6.5}, {"order": "spins opposed in 2/3 of the Ru–Ru pairs at 6.04 Å, all at 6.41 Å and none at 7.29 Å", "energy_meV_per_magnetic_atom": -5.2}, {"order": "spins opposed in 2/3 of the Ru–Ru pairs at 6.04 Å, none at 6.41 Å and all at 7.29 Å", "energy_meV_per_magnetic_atom": -5.1}, {"order": "spins opposed in 2/3 of the Ru–Ru pairs at 6.04 Å, none at 6.41 Å and none at 7.29 Å", "energy_meV_per_magnetic_atom": -3.7}, {"order": "parallel spins", "energy_meV_per_magnetic_atom": 0}]}, "ground_state": {"method": "r²SCAN", "program": "dft", "energy_above_hull_meV_per_atom": 0}, "notes_on_the_results": {"notes": ["By their coarse meshes of k-points, the list's energies can be several meV off.", "Spins are opposed in 2/3 of the Ru–Ru pairs at 6.04 Å and in all at 6.41 Å. With its spins parallel, the net moment is 3.00 μB per formula unit, which counts the spin outside the spheres too.", "This is the lowest state found from seven collinear starts. The list's distances and energies, per Ru, are from rougher runs with fewer k-points, on the structure relaxed from parallel spins. With the full k-points, and relaxed only where that promised a gain, this state lies 6.5 meV per Ru below parallel spins. Relaxing this order promised next to no gain, so its structure is the one to which the parallel start relaxed. The list leaves out further states, from −2.4 up.", "Without a U, the gap in r²SCAN of a compound with moments on an open d shell can be several times too narrow.", "The ground state leaves out spin–orbit coupling, which is strong on Ru, and can change or remove the moments, and with them the order and any gap."]}}